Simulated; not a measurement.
{"material": "amorphous Si₀.₉Dy₀.₁O₁.₁₉N₀.₅₁ on 4H-SiC", "family": "amorphous insulators on GaN and silicon carbide", "design": {"channel": "4H-SiC", "host": "Si", "guest": "Dy", "share": 0.1, "nitrogen": 0.3}, "what": "one periodic stack of amorphous Si₀.₉Dy₀.₁O₁.₁₉N₀.₅₁ and 4H-SiC(0001), with two interfaces", "formula": "Dy4C120H24N24O56Si157", "method": "Quenched from the melt with the learned potential PET-MAD, and partly relaxed in r²SCAN (our DFT code) with the channel's inner planes held. The barriers use this stack's line-up, HSE06 edges for the channel, and dielectric-dependent PBE0 edges for the vibrating glass. The channel is two mirrored halves, whose backs are capped with hydrogen and face each other across a gap.", "check_against_measurements": {"summary": "Barriers for holes were compared with 18 photoemission values from three groups, mostly of simple oxides on GaN. A change of insulator within one group's values was 0.63 eV off, against 1.03 eV for predicting no change, but among the metal oxides alone it was hardly better than predicting no change. Barriers for electrons failed the same check (1.6 eV off, no better than no change), and oxynitrides, the interface's own dipole and the other properties are unchecked.", "properties": {"barrier for holes": {"bar": "missed, with an error in a change of 0.63 eV, where 0.5 was allowed and predicting no change gives 1.03", "least_change_taken_as_resolved": "0.65 eV"}}, "failed": {"barrier for electrons": "an error in a change of 1.63 eV, against a bar of 0.50 and 1.60 for predicting no change"}}, "known_limit": "Against 12 measured cases on GaN and SiC, ten of this method's conduction edges were within about 0.8 eV, as often high as low. MgO's was about 3 eV too low, and that of an oxide of Al and Ti 1.5 eV too high. So a change in the barrier for electrons between insulators was no better than predicting none. Where our DFT code holds a lanthanide's 4f shell in the core, it uses pslibrary's PAW files with an added f projector. That projector was set by agreement with VASP, so a repeat in VASP isn't wholly independent.", "caveats": ["The learned potential treated Dy as Y. DFT has Dy with its 4f shell in the core, so the edges leave out any 4f levels.", "By our own rule, a cell is partly crystallised if its cations' strongest Bragg peak is over half a perfect crystal's. Glassy ones have 0.15 to 0.4 of it, and some lie between.", "The hybrid's gaps of these glasses can miss those of real films by about 2 eV either way. Silica's is 9.9 eV against a measured 8.9 (Afanas'ev and Stesmans, 2000), and MgO's barriers on GaN are 2.3 eV for holes and 0.1 for electrons, against a measured 1.2 and 2.8 (Supardan and colleagues, 2019)."], "against_photoemission": "This very pair wasn't compared. In the check's SiO₂ on 4H-SiC, the insulator's conduction edge over the channel's valence edge is 0.13 eV above one group's measured value, and the barrier for holes is 0.88 eV above one group's measured value. Nitrogen moves the valence edge, and this design may miss by another amount.", "quench_ps": 13.8, "partly_crystallised": false, "strongest_bragg_peak_of_the_cations": 0.191, "barriers_ev": {"electrons": 2.173, "holes": 1.551}, "r2scan_gap_at_one_k_point_ev": 2.165, "largest_force_left_ev_angstrom": 0.096, "structure_from_learned_potential": {"lattice_angstrom": [[9.228, 5.328, 0.0], [-9.228, 5.328, 0.0], [0.0, 0.0, 45.555]], "sites_fractional": [["Si", 0.9895, 0.4965, 0.6029], ["Si", 0.1617, 0.8318, 0.6014], ["Si", 0.9997, 0.0024, 0.6015], ["Si", 0.1624, 0.3373, 0.6029], ["Si", 0.3328, 0.6668, 0.6012], ["Si", 0.3333, 0.1673, 0.6068], ["Si", 0.5021, 0.5007, 0.6006], ["Si", 0.6634, 0.8319, 0.5994], ["Si", 0.5002, 0.997, 0.6015], ["Si", 0.6641, 0.3266, 0.6003], ["Si", 0.8285, 0.6713, 0.6001], ["Si", 0.8327, 0.1653, 0.6025], ["C", 0.1617, 0.6634, 0.5895], ["C", 0.3321, 0.0009, 0.5903], ["C", 0.1682, 0.1693, 0.5902], ["C", 0.3332, 0.4999, 0.5885], ["C", 0.4972, 0.8323, 0.5861], ["C", 0.4964, 0.3291, 0.5892], ["C", 0.6636, 0.6667, 0.586], ["C", 0.8329, 0.9991, 0.588], ["C", 0.6651, 0.162, 0.5872], ["C", 0.8279, 0.501, 0.5879], ["C", 0.9984, 0.8351, 0.587], ["C", 0.9959, 0.3347, 0.5879], ["Si", 0.1654, 0.6656, 0.5468], ["Si", 0.3332, 0.001, 0.5473], ["Si", 0.1676, 0.1672, 0.5474], ["Si", 0.3332, 0.5, 0.5466], ["Si", 0.4995, 0.8333, 0.5456], ["Si", 0.4983, 0.3315, 0.5468], ["Si", 0.6661, 0.6666, 0.5453], ["Si", 0.8336, 0.0002, 0.5463], ["Si", 0.6666, 0.1655, 0.5461], ["Si", 0.8326, 0.5, 0.5463], ["Si", 0.9997, 0.8338, 0.5459], ["Si", 0.9991, 0.3338, 0.5466], ["C", 0.1667, 0.5, 0.5326], ["C", 0.3333, 0.8333, 0.5326], ["C", 0.1667, 1.0, 0.5326], ["C", 0.3333, 0.3333, 0.5326], ["C", 0.5, 0.6667, 0.5326], ["C", 0.5, 0.1667, 0.5326], ["C", 0.6667, 0.5, 0.5326], ["C", 0.8333, 0.8333, 0.5326], ["C", 0.6667, 1.0, 0.5326], ["C", 0.8333, 0.3333, 0.5326], ["C", 0.0, 0.6667, 0.5326], ["C", 0.0, 0.1667, 0.5326], ["Si", 0.1667, 0.5, 0.491], ["Si", 0.3333, 0.8333, 0.491], ["Si", 0.1667, 1.0, 0.491], ["Si", 0.3333, 0.3333, 0.491], ["Si", 0.5, 0.6667, 0.491], ["Si", 0.5, 0.1667, 0.491], ["Si", 0.6667, 0.5, 0.491], ["Si", 0.8333, 0.8333, 0.491], ["Si", 0.6667, 1.0, 0.491], ["Si", 0.8333, 0.3333, 0.491], ["Si", 0.0, 0.6667, 0.491], ["Si", 0.0, 0.1667, 0.491], ["C", 0.1667, 0.6667, 0.4772], ["C", 0.3333, 0.0, 0.4772], ["C", 0.1667, 0.1667, 0.4772], ["C", 0.3333, 0.5, 0.4772], ["C", 0.5, 0.8333, 0.4772], ["C", 0.5, 0.3333, 0.4772], ["C", 0.6667, 0.6667, 0.4772], ["C", 0.8333, 0.0, 0.4772], ["C", 0.6667, 0.1667, 0.4772], ["C", 0.8333, 0.5, 0.4772], ["C", 0.0, 0.8333, 0.4772], ["C", 0.0, 0.3333, 0.4772], ["Si", 0.1667, 0.6667, 0.4357], ["Si", 0.3333, 0.0, 0.4357], ["Si", 0.1667, 0.1667, 0.4357], ["Si", 0.3333, 0.5, 0.4357], ["Si", 0.5, 0.8333, 0.4357], ["Si", 0.5, 0.3333, 0.4357], ["Si", 0.6667, 0.6667, 0.4357], ["Si", 0.8333, 0.0, 0.4357], ["Si", 0.6667, 0.1667, 0.4357], ["Si", 0.8333, 0.5, 0.4357], ["Si", 0.0, 0.8333, 0.4357], ["Si", 0.0, 0.3333, 0.4357], ["C", 1.0, 0.5, 0.4221], ["C", 0.1667, 0.8333, 0.4221], ["C", 0.0, 0.0, 0.4221], ["C", 0.1667, 0.3333, 0.4221], ["C", 0.3333, 0.6667, 0.4221], ["C", 0.3333, 0.1667, 0.4221], ["C", 0.5, 0.5, 0.4221], ["C", 0.6667, 0.8333, 0.4221], ["C", 0.5, 1.0, 0.4221], ["C", 0.6667, 0.3333, 0.4221], ["C", 0.8333, 0.6667, 0.4221], ["C", 0.8333, 0.1667, 0.4221], ["Si", 1.0, 0.5, 0.3805], ["Si", 0.1667, 0.8333, 0.3805], ["Si", 0.0, 0.0, 0.3805], ["Si", 0.1667, 0.3333, 0.3805], ["Si", 0.3333, 0.6667, 0.3805], ["Si", 0.3333, 0.1667, 0.3805], ["Si", 0.5, 0.5, 0.3805], ["Si", 0.6667, 0.8333, 0.3805], ["Si", 0.5, 1.0, 0.3805], ["Si", 0.6667, 0.3333, 0.3805], ["Si", 0.8333, 0.6667, 0.3805], ["Si", 0.8333, 0.1667, 0.3805], ["C", 0.1667, 0.6667, 0.3666], ["C", 0.3333, 0.0, 0.3666], ["C", 0.1667, 0.1667, 0.3666], ["C", 0.3333, 0.5, 0.3666], ["C", 0.5, 0.8333, 0.3666], ["C", 0.5, 0.3333, 0.3666], ["C", 0.6667, 0.6667, 0.3666], ["C", 0.8333, 0.0, 0.3666], ["C", 0.6667, 0.1667, 0.3666], ["C", 0.8333, 0.5, 0.3666], ["C", 0.0, 0.8333, 0.3666], ["C", 0.0, 0.3333, 0.3666], ["H", 0.1667, 0.6667, 0.3432], ["H", 0.3333, 0.0, 0.3432], ["H", 0.1667, 0.1667, 0.3432], ["H", 0.3333, 0.5, 0.3432], ["H", 0.5, 0.8333, 0.3432], ["H", 0.5, 0.3333, 0.3432], ["H", 0.6667, 0.6667, 0.3432], ["H", 0.8333, 0.0, 0.3432], ["H", 0.6667, 0.1667, 0.3432], ["H", 0.8333, 0.5, 0.3432], ["H", 0.0, 0.8333, 0.3432], ["H", 0.0, 0.3333, 0.3432], ["Si", 0.0048, 0.5057, 0.0014], ["Si", 0.1698, 0.8426, 0.0009], ["Si", 0.0005, 0.0029, 0.0005], ["Si", 0.1673, 0.3423, 0.0009], ["Si", 0.3512, 0.6803, 0.0005], ["Si", 0.3333, 0.1713, 0.0002], ["Si", 0.5033, 0.5036, 0.9973], ["Si", 0.6702, 0.8447, 1.0], ["Si", 0.4947, 0.0081, 0.9967], ["Si", 0.6727, 0.3388, 0.9982], ["Si", 0.8368, 0.6737, 0.0008], ["Si", 0.8362, 0.1712, 0.0026], ["C", 0.1749, 0.6742, 0.0124], ["C", 0.3332, 0.007, 0.0149], ["C", 0.1668, 0.1734, 0.0128], ["C", 0.3378, 0.5051, 0.0131], ["C", 0.5073, 0.8479, 0.0142], ["C", 0.5036, 0.338, 0.012], ["C", 0.6668, 0.672, 0.0121], ["C", 0.837, 0.0042, 0.0152], ["C", 0.6671, 0.1712, 0.0126], ["C", 0.8365, 0.5056, 0.0133], ["C", 0.0015, 0.8379, 0.015], ["C", 0.0022, 0.3392, 0.0152], ["Si", 0.1687, 0.6684, 0.0549], ["Si", 0.3337, 0.0012, 0.0555], ["Si", 0.1665, 0.1675, 0.0552], ["Si", 0.3345, 0.5008, 0.0551], ["Si", 0.5015, 0.8367, 0.0552], ["Si", 0.5009, 0.334, 0.0545], ["Si", 0.6661, 0.6674, 0.0547], ["Si", 0.8337, 1.0, 0.056], ["Si", 0.6656, 0.1669, 0.0546], ["Si", 0.8335, 0.5005, 0.0552], ["Si", 0.0003, 0.8344, 0.0558], ["Si", 0.0005, 0.3342, 0.0561], ["C", 0.1667, 0.5, 0.069], ["C", 0.3333, 0.8333, 0.069], ["C", 0.1667, 1.0, 0.069], ["C", 0.3333, 0.3333, 0.069], ["C", 0.5, 0.6667, 0.069], ["C", 0.5, 0.1667, 0.069], ["C", 0.6667, 0.5, 0.069], ["C", 0.8333, 0.8333, 0.069], ["C", 0.6667, 1.0, 0.069], ["C", 0.8333, 0.3333, 0.069], ["C", 0.0, 0.6667, 0.069], ["C", 0.0, 0.1667, 0.069], ["Si", 0.1667, 0.5, 0.1105], ["Si", 0.3333, 0.8333, 0.1105], ["Si", 0.1667, 1.0, 0.1105], ["Si", 0.3333, 0.3333, 0.1105], ["Si", 0.5, 0.6667, 0.1105], ["Si", 0.5, 0.1667, 0.1105], ["Si", 0.6667, 0.5, 0.1105], ["Si", 0.8333, 0.8333, 0.1105], ["Si", 0.6667, 1.0, 0.1105], ["Si", 0.8333, 0.3333, 0.1105], ["Si", 0.0, 0.6667, 0.1105], ["Si", 0.0, 0.1667, 0.1105], ["C", 0.1667, 0.6667, 0.1244], ["C", 0.3333, 0.0, 0.1244], ["C", 0.1667, 0.1667, 0.1244], ["C", 0.3333, 0.5, 0.1244], ["C", 0.5, 0.8333, 0.1244], ["C", 0.5, 0.3333, 0.1244], ["C", 0.6667, 0.6667, 0.1244], ["C", 0.8333, 0.0, 0.1244], ["C", 0.6667, 0.1667, 0.1244], ["C", 0.8333, 0.5, 0.1244], ["C", 0.0, 0.8333, 0.1244], ["C", 0.0, 0.3333, 0.1244], ["Si", 0.1667, 0.6667, 0.1658], ["Si", 0.3333, 0.0, 0.1658], ["Si", 0.1667, 0.1667, 0.1658], ["Si", 0.3333, 0.5, 0.1658], ["Si", 0.5, 0.8333, 0.1658], ["Si", 0.5, 0.3333, 0.1658], ["Si", 0.6667, 0.6667, 0.1658], ["Si", 0.8333, 0.0, 0.1658], ["Si", 0.6667, 0.1667, 0.1658], ["Si", 0.8333, 0.5, 0.1658], ["Si", 0.0, 0.8333, 0.1658], ["Si", 0.0, 0.3333, 0.1658], ["C", 1.0, 0.5, 0.1795], ["C", 0.1667, 0.8333, 0.1795], ["C", 0.0, 0.0, 0.1795], ["C", 0.1667, 0.3333, 0.1795], ["C", 0.3333, 0.6667, 0.1795], ["C", 0.3333, 0.1667, 0.1795], ["C", 0.5, 0.5, 0.1795], ["C", 0.6667, 0.8333, 0.1795], ["C", 0.5, 1.0, 0.1795], ["C", 0.6667, 0.3333, 0.1795], ["C", 0.8333, 0.6667, 0.1795], ["C", 0.8333, 0.1667, 0.1795], ["Si", 1.0, 0.5, 0.2211], ["Si", 0.1667, 0.8333, 0.2211], ["Si", 0.0, 0.0, 0.2211], ["Si", 0.1667, 0.3333, 0.2211], ["Si", 0.3333, 0.6667, 0.2211], ["Si", 0.3333, 0.1667, 0.2211], ["Si", 0.5, 0.5, 0.2211], ["Si", 0.6667, 0.8333, 0.2211], ["Si", 0.5, 1.0, 0.2211], ["Si", 0.6667, 0.3333, 0.2211], ["Si", 0.8333, 0.6667, 0.2211], ["Si", 0.8333, 0.1667, 0.2211], ["C", 0.1667, 0.6667, 0.2349], ["C", 0.3333, 0.0, 0.2349], ["C", 0.1667, 0.1667, 0.2349], ["C", 0.3333, 0.5, 0.2349], ["C", 0.5, 0.8333, 0.2349], ["C", 0.5, 0.3333, 0.2349], ["C", 0.6667, 0.6667, 0.2349], ["C", 0.8333, 0.0, 0.2349], ["C", 0.6667, 0.1667, 0.2349], ["C", 0.8333, 0.5, 0.2349], ["C", 0.0, 0.8333, 0.2349], ["C", 0.0, 0.3333, 0.2349], ["H", 0.1667, 0.6667, 0.2584], ["H", 0.3333, 0.0, 0.2584], ["H", 0.1667, 0.1667, 0.2584], ["H", 0.3333, 0.5, 0.2584], ["H", 0.5, 0.8333, 0.2584], ["H", 0.5, 0.3333, 0.2584], ["H", 0.6667, 0.6667, 0.2584], ["H", 0.8333, 0.0, 0.2584], ["H", 0.6667, 0.1667, 0.2584], ["H", 0.8333, 0.5, 0.2584], ["H", 0.0, 0.8333, 0.2584], ["H", 0.0, 0.3333, 0.2584], ["Si", 0.8053, 0.3909, 0.6582], ["N", 0.0345, 0.7832, 0.7433], ["N", 0.1592, 0.8645, 0.9635], ["O", 0.3351, 0.5669, 0.7054], ["Si", 0.5028, 0.8285, 0.6492], ["O", 0.9925, 0.0983, 0.8261], ["O", 0.5169, 0.8188, 0.8544], ["O", 0.853, 0.163, 0.9671], ["O", 0.8727, 0.5278, 0.9201], ["O", 0.2631, 0.0383, 0.9149], ["O", 0.7252, 0.535, 0.8232], ["Si", 0.993, 0.8374, 0.65], ["N", 0.9524, 0.8367, 0.8181], ["N", 0.2429, 0.6139, 0.9268], ["Si", 0.4264, 0.717, 0.9315], ["N", 0.4901, 0.369, 0.7911], ["Dy", 0.0075, 0.2203, 0.6707], ["O", 0.153, 0.3468, 0.6377], ["Si", 0.2509, 0.3905, 0.712], ["N", 0.5329, 0.6572, 0.9128], ["O", 0.1305, 0.8274, 0.6371], ["O", 0.1192, 0.3891, 0.8397], ["O", 0.9875, 0.5898, 0.8155], ["Dy", 0.1963, 0.9415, 0.7845], ["O", 0.5216, 0.8901, 0.7936], ["Si", 0.3168, 0.0115, 0.9491], ["O", 0.6715, 0.3052, 0.6357], ["O", 0.0804, 0.3463, 0.7162], ["O", 0.2338, 0.291, 0.789], ["O", 0.6907, 0.3508, 0.9625], ["Si", 0.4645, 0.8755, 0.7583], ["O", 0.159, 0.7069, 0.7093], ["Si", 0.1264, 0.943, 0.8911], ["O", 0.8113, 0.0767, 0.7285], ["Si", 0.7986, 0.8049, 0.7966], ["Si", 0.1326, 0.6837, 0.7456], ["O", 0.1598, 0.356, 0.9636], ["O", 0.0389, 0.5201, 0.7614], ["N", 0.3228, 0.1324, 0.7555], ["Si", 0.2913, 0.4937, 0.8411], ["N", 0.0573, 0.0513, 0.8784], ["N", 0.5607, 0.8021, 0.7393], ["N", 0.7644, 0.3907, 0.7763], ["Si", 0.8862, 0.0312, 0.8812], ["O", 0.3686, 0.6212, 0.8168], ["O", 0.3544, 0.689, 0.637], ["Si", 0.9959, 0.831, 0.9497], ["N", 0.8735, 0.0867, 0.9164], ["O", 0.1427, 0.8931, 0.8592], ["N", 0.286, 0.0146, 0.7001], ["Si", 0.1333, 0.849, 0.7073], ["O", 0.8575, 0.6923, 0.9649], ["Dy", 0.8641, 0.2983, 0.7334], ["O", 0.4138, 0.6967, 0.967], ["O", 0.6613, 0.7673, 0.8173], ["Si", 0.8913, 0.6555, 0.8313], ["O", 0.508, 0.4991, 0.9616], ["Si", 0.0834, 0.0083, 0.8389], ["Si", 0.167, 0.5448, 0.8936], ["Si", 0.5032, 0.6932, 0.7066], ["O", 0.2973, 0.5678, 0.8726], ["O", 0.0809, 0.6217, 0.8817], ["O", 0.9543, 0.4867, 0.6391], ["O", 0.7621, 0.5359, 0.7259], ["Si", 0.5169, 0.78, 0.8195], ["O", 0.5096, 0.0361, 0.741], ["Si", 0.6235, 0.457, 0.7037], ["O", 0.8161, 0.822, 0.7251], ["O", 0.5326, 0.5133, 0.6362], ["N", 0.7574, 0.6561, 0.7745], ["N", 0.9823, 0.9885, 0.9607], ["Si", 0.8377, 0.019, 0.9507], ["O", 0.3138, 0.1588, 0.9636], ["Si", 0.675, 0.4741, 0.7895], ["O", 0.0041, 0.991, 0.6388], ["Si", 0.7201, 0.3857, 0.9277], ["O", 0.3404, 0.3766, 0.9148], ["O", 0.6938, 0.8774, 0.9638], ["O", 0.0121, 0.4925, 0.9657], ["Si", 0.9739, 0.2382, 0.8323], ["O", 0.5053, 0.9744, 0.6375], ["Si", 0.7525, 0.9167, 0.7414], ["O", 0.3605, 0.4054, 0.739], ["Dy", 0.1594, 0.1974, 0.926], ["O", 0.3438, 0.1686, 0.6438], ["Si", 0.8432, 0.7002, 0.7415], ["N", 0.2833, 0.7971, 0.7636], ["O", 0.3635, 0.3919, 0.8426], ["Si", 0.9251, 0.4518, 0.7921], ["N", 0.0445, 0.3774, 0.9107], ["Si", 0.3329, 0.1826, 0.6806], ["O", 0.8689, 0.6467, 0.8664], ["O", 0.8381, 0.3235, 0.6865], ["Si", 0.9537, 0.6473, 0.8952], ["Si", 0.5753, 0.7968, 0.8864], ["O", 0.0055, 0.8301, 0.685], ["O", 0.724, 0.4858, 0.6725], ["Si", 0.1141, 0.4621, 0.9442], ["Si", 0.5007, 0.4909, 0.925], ["O", 0.7389, 0.2597, 0.9109], ["O", 0.6421, 0.8203, 0.6355], ["N", 0.0042, 0.8069, 0.9131], ["N", 0.5958, 0.6014, 0.6922], ["N", 0.5014, 0.2721, 0.7043], ["Si", 0.4156, 0.1118, 0.7278], ["N", 0.8764, 0.1776, 0.8656], ["O", 0.5024, 0.8627, 0.9101], ["N", 0.2509, 0.1014, 0.8228], ["O", 0.522, 0.8189, 0.6836], ["N", 0.2334, 0.2589, 0.6887], ["Si", 0.6692, 0.6026, 0.6577], ["Si", 0.3527, 0.2991, 0.7647], ["O", 0.7488, 0.8694, 0.8793], ["O", 0.9213, 0.3025, 0.8047], ["O", 0.8205, 0.936, 0.7749], ["O", 0.6008, 0.4221, 0.9151], ["Si", 0.8737, 0.2391, 0.9008], ["Si", 0.3391, 0.2815, 0.8154], ["N", 0.827, 0.7018, 0.6381], ["O", 0.8404, 0.1624, 0.6376], ["N", 0.4622, 0.0095, 0.9607]]}, "structure_after_r2scan": {"lattice_angstrom": [[9.228, 5.328, 0.0], [-9.228, 5.328, 0.0], [0.0, 0.0, 45.555]], "sites_fractional": [["Si", 0.989, 0.4925, 0.6029], ["Si", 0.1608, 0.8285, 0.6014], ["Si", 0.9983, 0.9986, 0.6015], ["Si", 0.1616, 0.3331, 0.603], ["Si", 0.3318, 0.6633, 0.6011], ["Si", 0.3325, 0.1629, 0.6065], ["Si", 0.5015, 0.4973, 0.6006], ["Si", 0.6625, 0.8292, 0.5994], ["Si", 0.499, 0.9933, 0.6017], ["Si", 0.6631, 0.3228, 0.6002], ["Si", 0.827, 0.6668, 0.6001], ["Si", 0.8318, 0.1625, 0.6022], ["C", 0.1609, 0.6606, 0.5895], ["C", 0.3311, 0.9971, 0.5901], ["C", 0.1671, 0.1654, 0.5901], ["C", 0.3324, 0.4966, 0.5886], ["C", 0.4964, 0.8294, 0.5861], ["C", 0.4958, 0.3262, 0.5891], ["C", 0.6628, 0.6641, 0.5861], ["C", 0.8321, 0.9962, 0.5879], ["C", 0.6636, 0.1587, 0.5871], ["C", 0.8273, 0.4976, 0.5879], ["C", 0.9971, 0.8317, 0.587], ["C", 0.9959, 0.3318, 0.5877], ["Si", 0.1653, 0.665, 0.5469], ["Si", 0.3332, 0.0002, 0.5473], ["Si", 0.1673, 0.1665, 0.5475], ["Si", 0.3331, 0.4994, 0.5467], ["Si", 0.4995, 0.8329, 0.5456], ["Si", 0.4982, 0.331, 0.5469], ["Si", 0.666, 0.6662, 0.5455], ["Si", 0.8335, 0.9997, 0.5464], ["Si", 0.6662, 0.1647, 0.5462], ["Si", 0.8323, 0.4995, 0.5464], ["Si", 0.9993, 0.8333, 0.5459], ["Si", 0.9991, 0.3333, 0.5467], ["C", 0.1667, 0.5, 0.5326], ["C", 0.3333, 0.8333, 0.5326], ["C", 0.1667, 1.0, 0.5326], ["C", 0.3333, 0.3333, 0.5326], ["C", 0.5, 0.6667, 0.5326], ["C", 0.5, 0.1667, 0.5326], ["C", 0.6667, 0.5, 0.5326], ["C", 0.8333, 0.8333, 0.5326], ["C", 0.6667, 1.0, 0.5326], ["C", 0.8333, 0.3333, 0.5326], ["C", 0.0, 0.6667, 0.5326], ["C", 0.0, 0.1667, 0.5326], ["Si", 0.1667, 0.5, 0.491], ["Si", 0.3333, 0.8333, 0.491], ["Si", 0.1667, 1.0, 0.491], ["Si", 0.3333, 0.3333, 0.491], ["Si", 0.5, 0.6667, 0.491], ["Si", 0.5, 0.1667, 0.491], ["Si", 0.6667, 0.5, 0.491], ["Si", 0.8333, 0.8333, 0.491], ["Si", 0.6667, 1.0, 0.491], ["Si", 0.8333, 0.3333, 0.491], ["Si", 0.0, 0.6667, 0.491], ["Si", 0.0, 0.1667, 0.491], ["C", 0.1667, 0.6667, 0.4772], ["C", 0.3333, 0.0, 0.4772], ["C", 0.1667, 0.1667, 0.4772], ["C", 0.3333, 0.5, 0.4772], ["C", 0.5, 0.8333, 0.4772], ["C", 0.5, 0.3333, 0.4772], ["C", 0.6667, 0.6667, 0.4772], ["C", 0.8333, 0.0, 0.4772], ["C", 0.6667, 0.1667, 0.4772], ["C", 0.8333, 0.5, 0.4772], ["C", 0.0, 0.8333, 0.4772], ["C", 0.0, 0.3333, 0.4772], ["Si", 0.1667, 0.6667, 0.4357], ["Si", 0.3333, 0.0, 0.4357], ["Si", 0.1667, 0.1667, 0.4357], ["Si", 0.3333, 0.5, 0.4357], ["Si", 0.5, 0.8333, 0.4357], ["Si", 0.5, 0.3333, 0.4357], ["Si", 0.6667, 0.6667, 0.4357], ["Si", 0.8333, 0.0, 0.4357], ["Si", 0.6667, 0.1667, 0.4357], ["Si", 0.8333, 0.5, 0.4357], ["Si", 0.0, 0.8333, 0.4357], ["Si", 0.0, 0.3333, 0.4357], ["C", 1.0, 0.5, 0.4221], ["C", 0.1667, 0.8333, 0.4221], ["C", 0.0, 0.0, 0.4221], ["C", 0.1667, 0.3333, 0.4221], ["C", 0.3333, 0.6667, 0.4221], ["C", 0.3333, 0.1667, 0.4221], ["C", 0.5, 0.5, 0.4221], ["C", 0.6667, 0.8333, 0.4221], ["C", 0.5, 1.0, 0.4221], ["C", 0.6667, 0.3333, 0.4221], ["C", 0.8333, 0.6667, 0.4221], ["C", 0.8333, 0.1667, 0.4221], ["Si", 1.0, 0.5, 0.3805], ["Si", 0.1667, 0.8333, 0.3805], ["Si", 0.0, 0.0, 0.3805], ["Si", 0.1667, 0.3333, 0.3805], ["Si", 0.3333, 0.6667, 0.3805], ["Si", 0.3333, 0.1667, 0.3805], ["Si", 0.5, 0.5, 0.3805], ["Si", 0.6667, 0.8333, 0.3805], ["Si", 0.5, 1.0, 0.3805], ["Si", 0.6667, 0.3333, 0.3805], ["Si", 0.8333, 0.6667, 0.3805], ["Si", 0.8333, 0.1667, 0.3805], ["C", 0.1667, 0.6667, 0.3666], ["C", 0.3333, 0.0, 0.3666], ["C", 0.1667, 0.1667, 0.3666], ["C", 0.3333, 0.5, 0.3666], ["C", 0.5, 0.8333, 0.3666], ["C", 0.5, 0.3333, 0.3666], ["C", 0.6667, 0.6667, 0.3666], ["C", 0.8333, 0.0, 0.3666], ["C", 0.6667, 0.1667, 0.3666], ["C", 0.8333, 0.5, 0.3666], ["C", 0.0, 0.8333, 0.3666], ["C", 0.0, 0.3333, 0.3666], ["H", 0.1667, 0.6667, 0.3432], ["H", 0.3333, 0.0, 0.3432], ["H", 0.1667, 0.1667, 0.3432], ["H", 0.3333, 0.5, 0.3432], ["H", 0.5, 0.8333, 0.3432], ["H", 0.5, 0.3333, 0.3432], ["H", 0.6667, 0.6667, 0.3432], ["H", 0.8333, 0.0, 0.3432], ["H", 0.6667, 0.1667, 0.3432], ["H", 0.8333, 0.5, 0.3432], ["H", 0.0, 0.8333, 0.3432], ["H", 0.0, 0.3333, 0.3432], ["Si", 0.005, 0.5026, 0.0011], ["Si", 0.1692, 0.839, 0.0009], ["Si", 0.0002, 0.9996, 0.0003], ["Si", 0.1672, 0.3394, 0.0008], ["Si", 0.3503, 0.6775, 0.0003], ["Si", 0.3332, 0.1689, 1.0], ["Si", 0.503, 0.501, 0.9974], ["Si", 0.6693, 0.8413, 1.0], ["Si", 0.4944, 0.0051, 0.9967], ["Si", 0.6729, 0.3359, 0.9982], ["Si", 0.8364, 0.6702, 0.0008], ["Si", 0.8362, 0.1686, 0.0022], ["C", 0.1746, 0.6715, 0.0125], ["C", 0.333, 0.0047, 0.0148], ["C", 0.1668, 0.1709, 0.0127], ["C", 0.3376, 0.5027, 0.0129], ["C", 0.5066, 0.8447, 0.0142], ["C", 0.5038, 0.3356, 0.0119], ["C", 0.6669, 0.6695, 0.0121], ["C", 0.8367, 0.0018, 0.0151], ["C", 0.6677, 0.1687, 0.0125], ["C", 0.8367, 0.503, 0.0132], ["C", 0.0011, 0.8352, 0.0149], ["C", 0.002, 0.3363, 0.0151], ["Si", 0.1687, 0.6679, 0.0549], ["Si", 0.3336, 0.0008, 0.0554], ["Si", 0.1663, 0.167, 0.055], ["Si", 0.3344, 0.5004, 0.0549], ["Si", 0.5014, 0.8363, 0.0551], ["Si", 0.5008, 0.3334, 0.0544], ["Si", 0.6661, 0.667, 0.0546], ["Si", 0.8336, 0.9996, 0.0558], ["Si", 0.6657, 0.1664, 0.0545], ["Si", 0.8336, 0.5, 0.055], ["Si", 0.0001, 0.834, 0.0558], ["Si", 0.0003, 0.3337, 0.0559], ["C", 0.1667, 0.5, 0.069], ["C", 0.3333, 0.8333, 0.069], ["C", 0.1667, 1.0, 0.069], ["C", 0.3333, 0.3333, 0.069], ["C", 0.5, 0.6667, 0.069], ["C", 0.5, 0.1667, 0.069], ["C", 0.6667, 0.5, 0.069], ["C", 0.8333, 0.8333, 0.069], ["C", 0.6667, 1.0, 0.069], ["C", 0.8333, 0.3333, 0.069], ["C", 0.0, 0.6667, 0.069], ["C", 0.0, 0.1667, 0.069], ["Si", 0.1667, 0.5, 0.1105], ["Si", 0.3333, 0.8333, 0.1105], ["Si", 0.1667, 1.0, 0.1105], ["Si", 0.3333, 0.3333, 0.1105], ["Si", 0.5, 0.6667, 0.1105], ["Si", 0.5, 0.1667, 0.1105], ["Si", 0.6667, 0.5, 0.1105], ["Si", 0.8333, 0.8333, 0.1105], ["Si", 0.6667, 1.0, 0.1105], ["Si", 0.8333, 0.3333, 0.1105], ["Si", 0.0, 0.6667, 0.1105], ["Si", 0.0, 0.1667, 0.1105], ["C", 0.1667, 0.6667, 0.1244], ["C", 0.3333, 0.0, 0.1244], ["C", 0.1667, 0.1667, 0.1244], ["C", 0.3333, 0.5, 0.1244], ["C", 0.5, 0.8333, 0.1244], ["C", 0.5, 0.3333, 0.1244], ["C", 0.6667, 0.6667, 0.1244], ["C", 0.8333, 0.0, 0.1244], ["C", 0.6667, 0.1667, 0.1244], ["C", 0.8333, 0.5, 0.1244], ["C", 0.0, 0.8333, 0.1244], ["C", 0.0, 0.3333, 0.1244], ["Si", 0.1667, 0.6667, 0.1658], ["Si", 0.3333, 0.0, 0.1658], ["Si", 0.1667, 0.1667, 0.1658], ["Si", 0.3333, 0.5, 0.1658], ["Si", 0.5, 0.8333, 0.1658], ["Si", 0.5, 0.3333, 0.1658], ["Si", 0.6667, 0.6667, 0.1658], ["Si", 0.8333, 0.0, 0.1658], ["Si", 0.6667, 0.1667, 0.1658], ["Si", 0.8333, 0.5, 0.1658], ["Si", 0.0, 0.8333, 0.1658], ["Si", 0.0, 0.3333, 0.1658], ["C", 1.0, 0.5, 0.1795], ["C", 0.1667, 0.8333, 0.1795], ["C", 0.0, 0.0, 0.1795], ["C", 0.1667, 0.3333, 0.1795], ["C", 0.3333, 0.6667, 0.1795], ["C", 0.3333, 0.1667, 0.1795], ["C", 0.5, 0.5, 0.1795], ["C", 0.6667, 0.8333, 0.1795], ["C", 0.5, 1.0, 0.1795], ["C", 0.6667, 0.3333, 0.1795], ["C", 0.8333, 0.6667, 0.1795], ["C", 0.8333, 0.1667, 0.1795], ["Si", 1.0, 0.5, 0.2211], ["Si", 0.1667, 0.8333, 0.2211], ["Si", 0.0, 0.0, 0.2211], ["Si", 0.1667, 0.3333, 0.2211], ["Si", 0.3333, 0.6667, 0.2211], ["Si", 0.3333, 0.1667, 0.2211], ["Si", 0.5, 0.5, 0.2211], ["Si", 0.6667, 0.8333, 0.2211], ["Si", 0.5, 1.0, 0.2211], ["Si", 0.6667, 0.3333, 0.2211], ["Si", 0.8333, 0.6667, 0.2211], ["Si", 0.8333, 0.1667, 0.2211], ["C", 0.1667, 0.6667, 0.2349], ["C", 0.3333, 0.0, 0.2349], ["C", 0.1667, 0.1667, 0.2349], ["C", 0.3333, 0.5, 0.2349], ["C", 0.5, 0.8333, 0.2349], ["C", 0.5, 0.3333, 0.2349], ["C", 0.6667, 0.6667, 0.2349], ["C", 0.8333, 0.0, 0.2349], ["C", 0.6667, 0.1667, 0.2349], ["C", 0.8333, 0.5, 0.2349], ["C", 0.0, 0.8333, 0.2349], ["C", 0.0, 0.3333, 0.2349], ["H", 0.1667, 0.6667, 0.2584], ["H", 0.3333, 0.0, 0.2584], ["H", 0.1667, 0.1667, 0.2584], ["H", 0.3333, 0.5, 0.2584], ["H", 0.5, 0.8333, 0.2584], ["H", 0.5, 0.3333, 0.2584], ["H", 0.6667, 0.6667, 0.2584], ["H", 0.8333, 0.0, 0.2584], ["H", 0.6667, 0.1667, 0.2584], ["H", 0.8333, 0.5, 0.2584], ["H", 0.0, 0.8333, 0.2584], ["H", 0.0, 0.3333, 0.2584], ["Si", 0.8048, 0.3783, 0.6579], ["N", 0.03, 0.7654, 0.7428], ["N", 0.1583, 0.8601, 0.9635], ["O", 0.3303, 0.5492, 0.7051], ["Si", 0.5004, 0.8218, 0.6495], ["O", 0.9847, 0.0781, 0.8264], ["O", 0.5125, 0.8026, 0.854], ["O", 0.8544, 0.1582, 0.9667], ["O", 0.8751, 0.5181, 0.9201], ["O", 0.26, 0.0297, 0.915], ["O", 0.7204, 0.5131, 0.8233], ["Si", 0.9905, 0.8309, 0.6503], ["N", 0.9462, 0.8167, 0.8183], ["N", 0.2432, 0.602, 0.9262], ["Si", 0.4252, 0.7087, 0.9312], ["N", 0.4852, 0.348, 0.7905], ["Dy", 0.0056, 0.2061, 0.6701], ["O", 0.1507, 0.3384, 0.6377], ["Si", 0.247, 0.3726, 0.7117], ["N", 0.5322, 0.6489, 0.9129], ["O", 0.1282, 0.8229, 0.6369], ["O", 0.1165, 0.3704, 0.8386], ["O", 0.9824, 0.5693, 0.8153], ["Dy", 0.192, 0.9247, 0.7838], ["O", 0.5169, 0.8709, 0.7933], ["Si", 0.3156, 0.0065, 0.9492], ["O", 0.6705, 0.2983, 0.6354], ["O", 0.0759, 0.3282, 0.7157], ["O", 0.2295, 0.2727, 0.7887], ["O", 0.6924, 0.3449, 0.9625], ["Si", 0.4603, 0.858, 0.7581], ["O", 0.1536, 0.6906, 0.7086], ["Si", 0.1236, 0.9335, 0.8914], ["O", 0.8063, 0.056, 0.7281], ["Si", 0.7927, 0.7843, 0.7967], ["Si", 0.128, 0.6663, 0.745], ["O", 0.1594, 0.3492, 0.9634], ["O", 0.034, 0.5026, 0.7606], ["N", 0.3161, 0.1128, 0.7547], ["Si", 0.2878, 0.4747, 0.8407], ["N", 0.0542, 0.0402, 0.8785], ["N", 0.5554, 0.7837, 0.7391], ["N", 0.7601, 0.3718, 0.7759], ["Si", 0.8836, 0.0203, 0.881], ["O", 0.3652, 0.6021, 0.8164], ["O", 0.353, 0.6834, 0.6368], ["Si", 0.9944, 0.8243, 0.9496], ["N", 0.869, 0.076, 0.9161], ["O", 0.1385, 0.8802, 0.8598], ["N", 0.284, 0.9986, 0.6995], ["Si", 0.1297, 0.834, 0.707], ["O", 0.8569, 0.6857, 0.9648], ["Dy", 0.8596, 0.278, 0.733], ["O", 0.4118, 0.6951, 0.9667], ["O", 0.6551, 0.7463, 0.8172], ["Si", 0.8861, 0.6351, 0.8312], ["O", 0.5056, 0.4933, 0.9616], ["Si", 0.0781, 0.9899, 0.8389], ["Si", 0.1662, 0.5329, 0.8932], ["Si", 0.4981, 0.6764, 0.7064], ["O", 0.2931, 0.5494, 0.8721], ["O", 0.0839, 0.6143, 0.8815], ["O", 0.9527, 0.4796, 0.639], ["O", 0.7578, 0.5177, 0.7258], ["Si", 0.5122, 0.7612, 0.8193], ["O", 0.5067, 0.0195, 0.7409], ["Si", 0.6201, 0.4411, 0.7035], ["O", 0.8102, 0.8015, 0.7252], ["O", 0.5337, 0.5071, 0.6361], ["N", 0.7527, 0.6362, 0.7746], ["N", 0.9804, 0.9814, 0.9604], ["Si", 0.8365, 0.0125, 0.9507], ["O", 0.3114, 0.1538, 0.9633], ["Si", 0.6704, 0.4534, 0.7895], ["O", 0.001, 0.9851, 0.639], ["Si", 0.721, 0.3783, 0.9278], ["O", 0.3416, 0.3664, 0.9145], ["O", 0.6918, 0.8728, 0.9637], ["O", 0.0144, 0.4888, 0.9655], ["Si", 0.9694, 0.2208, 0.8318], ["O", 0.5026, 0.9678, 0.6377], ["Si", 0.7471, 0.8966, 0.7414], ["O", 0.356, 0.3864, 0.7387], ["Dy", 0.1581, 0.1887, 0.926], ["O", 0.3428, 0.1589, 0.6432], ["Si", 0.8385, 0.681, 0.7417], ["N", 0.279, 0.7813, 0.7627], ["O", 0.3599, 0.3727, 0.8423], ["Si", 0.9204, 0.4326, 0.7916], ["N", 0.0417, 0.3668, 0.9105], ["Si", 0.331, 0.1678, 0.6802], ["O", 0.866, 0.6274, 0.8664], ["O", 0.8346, 0.31, 0.6864], ["Si", 0.9552, 0.6375, 0.8952], ["Si", 0.5732, 0.7858, 0.8862], ["O", 0.0035, 0.8219, 0.6851], ["O", 0.7236, 0.4744, 0.6724], ["Si", 0.1125, 0.4539, 0.944], ["Si", 0.5005, 0.483, 0.9251], ["O", 0.7364, 0.2508, 0.9106], ["O", 0.6416, 0.8189, 0.6354], ["N", 0.0013, 0.7965, 0.913], ["N", 0.5919, 0.586, 0.6921], ["N", 0.4984, 0.2553, 0.7037], ["Si", 0.4125, 0.0942, 0.7273], ["N", 0.8739, 0.1663, 0.8654], ["O", 0.4991, 0.8526, 0.9094], ["N", 0.2441, 0.0824, 0.8223], ["O", 0.5164, 0.8036, 0.6837], ["N", 0.2301, 0.2427, 0.6881], ["Si", 0.6689, 0.5911, 0.6581], ["Si", 0.3473, 0.2796, 0.7644], ["O", 0.7465, 0.8587, 0.8787], ["O", 0.9181, 0.2837, 0.8038], ["O", 0.8145, 0.915, 0.7749], ["O", 0.6033, 0.4172, 0.9152], ["Si", 0.8703, 0.2284, 0.9006], ["Si", 0.3349, 0.2623, 0.8152], ["N", 0.8254, 0.6956, 0.6383], ["O", 0.8392, 0.1613, 0.6372], ["N", 0.4616, 0.0062, 0.9607]]}, "definitions": "The barrier for holes is the channel's valence edge less the insulator's, and that for electrons is the insulator's conduction edge less the channel's. By our own rule, the glass's valence edge passes over one filled level for every 20 anions, which in oxides usually puts it 0.2 to 0.7 eV under the highest, and with nitrogen can put it further. Its conduction edge passes over up to as many empty levels that are spread over fewer than ten atoms.", "run_times": ["r²SCAN and HSE06 on the channel's crystal in our DFT code (8 atoms): 8 s on 16 vCPUs (Intel Xeon).", "melt, quench and vibrations of the glass with PET-MAD, 6 runs (116 atoms): 1,328 to 1,406 s each on 4 vCPUs (Intel Xeon).", "r²SCAN relaxation of the glass in our DFT code, 6 runs (116 atoms): 171 to 316 s each on 16 vCPUs (Intel Xeon).", "levels of the glass in our DFT code, once with HSE06 and twice with dielectric-dependent PBE0, 6 runs (116 atoms): 232 to 389 s each on 16 vCPUs (Intel Xeon).", "melt and quench of the insulator on the channel with PET-MAD, 10 runs (289 atoms): 1,387 to 4,582 s each on 16 vCPUs (AMD EPYC).", "r²SCAN relaxation of the stack in our DFT code, 10 runs (385 atoms): 155 to 353 s each on 16 vCPUs (Intel Xeon)."]}